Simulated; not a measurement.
{"title": "A matched pair for the selective deposition of Mo: Mo(CO)₆, with PhSH as the inhibitor, on TiN(100) and on Al₂O₃", "precursor": "Mo(CO)₆ [hexacarbonylmolybdenum]", "inhibitor": "PhSH [benzenethiol]", "co-reactant": "H₂ [hydrogen]", "series": ["Selective deposition: Mo(CO)₆ [hexacarbonylmolybdenum], after each inhibitor, on two surfaces. The first is bare TiN(100), and the second is amorphous Al₂O₃ with 7.2 OH per nm²"], "method": "Plane-wave PAW DFT, on periodic slabs. Learned potentials quenched any glass and proposed the poses and paths, and r²SCAN+rVV10 refined the lowest, so it gives the structures, bond lengths and charges. The other functionals' energies are single points on those structures, with hybrids only where the slab has a gap. A lower pose or path may exist, and only a few sorts of first reaction were searched. On a layer those were up to three sorts at what is left of the surface, and one attack on the inhibitor.", "known_errors": "Such calculations failed our test of whether they predict a measured selectivity. A kinetic rule, which we fixed beforehand, turned their energies into a call of growth on one surface, on the other, or with no selectivity. It was right for 22 of 50 published cases (44%), where always saying “no selectivity” is right for 25. Of the 25 selective cases it got 6 and had 3 backwards, and it called 9 of the other 25 selective. Where all the functionals agreed it was right for 19 of 38. On 24 further cases it got 11, as does that same guess. This tests the slabs, the energies and that rule together, and says nothing of any one energy's accuracy. The simpler comparisons of rates that are given here weren't tested themselves, and neither they nor the methods' agreement should be read as a forecast of whether or where a film grows. Each surface is one small, ideal patch, which is taken to stay as it is. A rate is that of the most reactive site that was found, however scarce, so a face with few such sites can seem as reactive as one with many. Steps, grain boundaries, dirt, later reactions, the precursor's decomposition in the gas and the growth of nuclei are left out, so a ratio of first steps' rates isn't a film's selectivity. This method's transition states missed our check against measurements: r²SCAN+rVV10 put 18 of 19, mostly of small molecules on silicon and metals, lower against the gas than experiments do, and was off by 0.38 eV on average (76% of their mean size, or 3.7 decades in a rate at 250 °C), and rev-vdW-DF2 by 0.30 eV (59%). A second check judged r²SCAN+rVV10's mean errors by pass marks that we fixed beforehand. Its measurements are mostly of small molecules, and its desorptions mostly of weakly bound ones, near 200 K. The 55 free-energy barriers to desorption from metals were 22% off, mostly too high, which passes, but is no better than guessing one value for all (rev-vdW-DF2 was 30% off, mostly too low, and misses). Without Au and Ag r²SCAN+rVV10's error is 32%, which would miss. The 31 on bare oxides and graphite were 18% off, which passes (rev-vdW-DF2 was 29% off, and misses). The 20 prefactors of desorption were 1.5 decades off, mostly too high, which only just passes, but is no better than guessing one value for all. The 16 free-energy barriers to a first reaction on metals were 26% off, mostly too low, which misses (rev-vdW-DF2 was 26% off, mostly too low, and misses). The 14 free-energy barriers to a layer's decomposition on metals were 51% off, mostly too high, which misses, and is no better than guessing one value for all (rev-vdW-DF2 was 50% off, and misses). The worst was four times too high, in a perfect layer that left its fragments no free site, and 3 more layers gave no value. The 10 chances that a precursor reacts at a collision were 4.2 decades off, too high in 8, which misses, and is no better than guessing one value for all (rev-vdW-DF2 was 4.0 decades off, too high in 8, and misses). About half of those references are our estimates from the dose that saturates a face, whereas the calculation is for its best site. The 12 chances that H₂ or CH₄ reacts at a collision with a metal were 1.6 decades off, too high in 12, which passes (rev-vdW-DF2 was 1.0 decades off, too high in 10, and passes). The 43 full layers' densities were 27% off, which misses. On metals the outcome was right for 42 of 43 molecules that react on heating, and 18 of 27 that leave whole, which misses. Another 5 of its slowest cases hadn't ended. No rate was checked for a precursor of Mo, Ru or Hf, on a native oxide, or for any precursor on a layer. The Al₂O₃ slab isn't in its lowest form. The values here count from the slab as it was prepared, unless they say otherwise.", "definitions": "Energies are electronic ones, in eV, with no zero-point term. A binding energy, a top and a reaction energy count from the surface and the molecule apart, and are negative where they lie lower. A reaction's top is its highest saddle, or what stands in for one, and its products may lie higher still. Its barrier is that top above the whole molecule's bound state, as it's given. No barrier was searched between that state and the gas or a path's start, so the desorption barrier is taken as the binding's size. A reaction's values are those of the site where its path was followed, and its product may lie lower at another. A table of the fastest reaction's rates takes each method's own fastest at each temperature. But on a layer each reaction's way in from the gas was followed too, and gives the top where it's the harder step. A layer's loss counts from the intact layer, with any co-reactant apart. It's that of one of the better-held molecules, so a weaker one may go sooner, and the last ones later. A method that has no value for it is given r²SCAN+rVV10's in the fates. Those and the uptakes are a freshly dosed layer's, before any co-reactant. A star marks what is bound to the surface, and ·H a molecule or ligand that has taken up a hydrogen.", "rates": {"about": "Rates are by transition-state theory, from each named method's energies on r²SCAN+rVV10's structures, with a value for each temperature. The spread is the range of the methods' logarithms. rev-vdW-DF2 and optB88-vdW are close kin, so their agreement shows little. Gases are ideal, with their translation, rigid rotation, symmetry number and spin. Calculated vibrations are r²SCAN+rVV10's harmonic ones, of the whole molecule and of the surface's light atoms that it engages. A small imaginary one counts as real, and any under 50 cm⁻¹ is raised to that. Estimated vibrations come from a rule of ours, which turns a gas's rigid motions into soft vibrations and is fitted to calculated ones, so their prefactors are only typical ones. On 919 calculated states, most of them outside that fit, it misses the free energy's thermal part by 12% on average (about 13-fold in a rate at 280 °C), and by far more with bulky ligands, so it's shifted to match a like calculated state where there is one. For a bulky precursor that is bonded or reacting on an insulator's layer, that shift instead comes from fits of ours to how tightly its structure is held, made on about 4,000 calculated states. With each face left out in turn, they miss those states' thermal part by 5% on average (about threefold in a rate at 250 °C). They're less sure in the most crowded states, and at a top that is no saddle. On a conductor's layer the same fits are used, and are less sure, since they were made on insulators. They're corrected there by half of their mean miss on the clean face, for that precursor or else for others. Every site is taken to cover 0.2 nm², to match the calculated one, to ignore its neighbours and to trap each molecule that strikes it while it's empty. Desorption follows from that by detailed balance. “At once” marks a constant over kT/h, about 10¹³ s⁻¹, where this theory fails and no spread is given. A reaction's rate is how fast an unreacted site is converted for good, if that were its only reaction. A product can fall back until its by-product leaves, or until a further step uses it up, which is assumed to take a second. Only the time that a site spends unreacted is counted, so a rate can exceed that step's. A layer's group that leaves as a molecule counts as lost only once it's in the gas. An H atom that splits off an arriving molecule on a metal is assumed not to return. The rate includes the wait for a molecule, so it can't exceed the collisions, and methods that all reach that limit may still differ on the barrier. Tunnelling, other conformers and a weakly bound molecule's free gliding are left out, so the spread isn't the whole error. These are single steps on an ideal face, and not rates of growth.", "celsius": [150, 250, 350], "pressures_Pa": {"inhibitor": 100, "co-reactant": 100}}, "surfaces": {"TiN(100)": {"is": "bare TiN(100)", "work_function_eV": {"r²SCAN+rVV10": 2.79}}, "Al₂O₃": {"is": "amorphous Al₂O₃ with 7.2 OH per nm²", "note": "This is one patch of 1.1 nm² of one glass, whose sites differ from each other and from other patches'.", "slab's_band_edges_from_the_vacuum_eV": {"r²SCAN+rVV10": {"highest_filled": -6.72, "lowest_empty": -2.14}, "HSE06-D3(BJ)": {"highest_filled": -7.6, "lowest_empty": -1.92}}}}, "precursor_on_the_clean_surfaces": {"TiN(100)": {"whole_molecule": {"held_by": "2 bonds between its C and the face's Ti and 4 bonds between its O and the face's Ti", "shortest_distances_Å": {"its C to the face's Ti": 2.12, "its O to the face's Ti": 2.11}, "its_most_stretched_bond": "Mo–C, by 9%", "bader_charge_of_the_bound_molecule_e": -1.31, "binding_energy_eV": {"r²SCAN+rVV10": -1.66, "rev-vdW-DF2": -1.1, "optB88-vdW": -1.33, "spread": "0.56 eV (34%)"}, "vibrations": "calculated", "desorption": {"log10_prefactor_per_second_at_250_C": 19.5, "log10_rate_constant_per_second": {"r²SCAN+rVV10": [0.3, 4.0, 6.5], "rev-vdW-DF2": [7.0, 9.4, 11.0], "optB88-vdW": [4.2, 7.2, 9.1], "spread": [6.7, 5.4, 4.5]}}}, "fastest_reaction_by_r²SCAN+rVV10_at_250_C": {"equation": "Mo(CO)₆ → Mo(CO)₅* + CO* (one of its paths)", "doubts": ["Some of these results are doubtful; see the notes after them."], "sort": "scission of its Mo–CO bond", "lengths_at_its_top_Å": {"Mo–C, parting": 2.5}, "bader_charge_of_the_gas's_atoms_at_its_end_e": -1.59, "reaction_energy_eV": {"r²SCAN+rVV10": -2.49, "rev-vdW-DF2": -1.81, "optB88-vdW": -2.11, "spread": "0.68 eV (27%)"}, "vibrations": "calculated", "log10_prefactor_per_second_at_250_C": 13.7, "notes_on_the_results": {"doubts": ["Its saddle is DFT's version of a proposed path's top, and wasn't joined to the reactants and the product, so a higher one may lie on the way.", "Its reaction energy is that of a lower form of the product, to which no way was calculated."]}}, "other_reactions": [{"equation": "Mo(CO)₆ → MoC₆O₆*, with new covalent bonds", "no_result": "DFT followed it, but its top, its product or its rate was unsound, so its values are left out. As calculated it wasn't clearly faster than those that are given, though it might be."}, {"equation": "Mo(CO)₆ → Mo(CO)₅* + CO* (one of its paths)", "doubts": ["Some of these results are doubtful; see the notes after them."], "r²SCAN+rVV10": {"reaction_energy_eV": -2.49}, "notes_on_the_results": {"doubts": ["Its saddle is very loose, or another motion's.", "Its reaction energy is that of a lower form of the product, to which no way was calculated."]}}]}, "Al₂O₃": "It isn't given here."}, "inhibitor_on_the_clean_surfaces": {"TiN(100)": {"whole_molecule": {"held_by": "1 bond between its S and the face's Ti", "shortest_distances_Å": {"its S to the face's Ti": 2.71}, "bader_charge_of_the_bound_molecule_e": -0.1, "binding_energy_eV": {"r²SCAN+rVV10": -1.2, "rev-vdW-DF2": -1.03, "optB88-vdW": -1.18, "spread": "0.17 eV (14%)"}, "vibrations": "calculated", "desorption": {"log10_prefactor_per_second_at_250_C": 17.4, "log10_rate_constant_per_second": {"r²SCAN+rVV10": [4.2, 6.8, 8.5], "rev-vdW-DF2": [6.3, 8.4, 9.9], "optB88-vdW": [4.5, 7.0, 8.6], "spread": [2.1, 1.6, 1.4]}}}, "fastest_reaction_by_r²SCAN+rVV10_at_250_C": {"equation": "PhSH → SPh* + H*, by S–H scission, with the H going to the face's N", "doubts": ["Some of these results are doubtful; see the notes after them."], "sort": "scission of its S–H bond at the face's N", "lengths_at_its_top_Å": {"S–H, parting": 1.5, "H–N, forming": 1.56}, "bader_charge_of_the_gas's_atoms_at_its_end_e": -0.32, "reaction_energy_eV": {"r²SCAN+rVV10": -1.52, "rev-vdW-DF2": -1.23, "optB88-vdW": -1.37, "spread": "0.29 eV (19%)"}, "vibrations": "calculated", "log10_prefactor_per_second_at_250_C": 12.4, "notes_on_the_results": {"doubts": ["By r²SCAN+rVV10 at 250 °C its H could return within a second, so its rate holds only if that H is carried off."]}}, "other_reactions": [{"equation": "PhSH → SPh* + H*, by S–H scission, on the face's metal atoms", "doubts": ["Some of these results are doubtful; see the notes after them."], "r²SCAN+rVV10": {"reaction_energy_eV": -2.08}, "notes_on_the_results": {"doubts": ["Its reaction energy is that of a lower form of the product, to which no way was calculated."]}}, {"equation": "PhSH → SH* + C₆H₅*", "r²SCAN+rVV10": {"reaction_energy_eV": -1.65}, "notes_on_the_results": {"doubts": ["At 250 °C its product mostly falls back."]}}]}, "Al₂O₃": {"cell": "1.11 nm², 111 atoms before the gas, 1×1 k-points and 540 eV", "whole_molecule": {"held_by": "1 bond between its S and the face's Al", "shortest_distances_Å": {"its S to the face's Al": 2.67}, "bader_charge_of_the_bound_molecule_e": 0.05, "binding_energy_eV": {"r²SCAN+rVV10": -1.07, "rev-vdW-DF2": -0.98, "optB88-vdW": -1.18, "HSE06-D3(BJ)": -1.21, "ωB97M-V": -1.13, "spread": "0.23 eV (21%)"}, "vibrations": "calculated", "desorption": {"log10_prefactor_per_second_at_250_C": 17.5, "log10_rate_constant_per_second": {"r²SCAN+rVV10": [6.2, 8.4, 9.9], "rev-vdW-DF2": [7.3, 9.3, 10.6], "optB88-vdW": [4.9, 7.3, 8.9], "HSE06-D3(BJ)": [4.5, 7.0, 8.7], "ωB97M-V": [5.4, 7.8, 9.3], "spread": [2.8, 2.3, 1.9]}}}, "fastest_reaction_by_r²SCAN+rVV10_at_250_C": {"equation": "OH* + PhSH → SPh* + H₂O", "sort": "condensation of its S–H with the face's O–H group", "lengths_at_its_top_Å": {"S–H, parting": 1.95, "H–O, forming": 1.04, "Al–S, forming": 2.94}, "reaction_energy_with_the_by_product_in_the_gas_eV": {"r²SCAN+rVV10": 0.01, "rev-vdW-DF2": 0.04, "optB88-vdW": -0.06, "HSE06-D3(BJ)": -0.23, "ωB97M-V": -0.07, "spread": "0.27 eV"}, "the_same_with_the_product_settled_to_a_lower_form_which_the_rates_do_not_use_eV": {"r²SCAN+rVV10": -0.12, "rev-vdW-DF2": -0.05, "optB88-vdW": -0.16, "HSE06-D3(BJ)": -0.39, "ωB97M-V": -0.22, "spread": "0.34 eV (283%)"}, "desorption_barrier_of_the_by_product_eV": {"r²SCAN+rVV10": 0.5, "rev-vdW-DF2": 0.39, "optB88-vdW": 0.44, "HSE06-D3(BJ)": 0.36, "ωB97M-V": 0.47, "spread": "0.14 eV (28%)"}, "vibrations": "calculated", "log10_prefactor_per_second_at_250_C": 11.2, "notes_on_the_results": {"doubts": ["A path with a saddle 0.54 eV lower was passed over, for its poorer product or its other stages."]}}, "other_reactions": [{"equation": "PhSH → SPh* + H*, by S–H scission", "r²SCAN+rVV10": {"reaction_energy_eV": -0.91}, "notes_on_the_results": {"doubts": ["At 250 °C its product mostly falls back."]}}]}}, "inhibitor_layers": {"TiN(100)": {"form": "a layer of C₆H₅S from PhSH, held by S–Ti bonds (PhSH → C₆H₅S* + ½ H₂)", "molecules_in_the_cell": 5, "molecules_per_nm2": 2.8, "height_Å": 4.6, "bonds_to_the_face": {"S–Ti": {"for_each_molecule": 1.2, "mean_Å": 2.53}}, "share_of_the_face_hidden_from_above": 0.94, "widest_opening_from_above_Å": 1.2, "widest_opening_with_one_missing_Å": 2.6, "energy_of_adding_the_first_eV": {"r²SCAN+rVV10": -2.12, "rev-vdW-DF2": -1.83, "optB88-vdW": -2.0, "spread": "0.29 eV (14%)"}, "loss_by_H₂": {"equation": "C₆H₅S* + H₂ → PhSH + H*", "doubts": ["Some of these results are doubtful; see the notes after them."], "note": "In r²SCAN+rVV10 its top is crossed far faster than this, and the rate is set by the escape of what leaves.", "reaction_energy_with_the_by_product_adsorbed_eV": {"r²SCAN+rVV10": 0.7, "rev-vdW-DF2": 0.7, "optB88-vdW": 0.73, "spread": "0.03 eV (4%)"}, "reaction_energy_with_the_by_product_in_the_gas_eV": {"r²SCAN+rVV10": 2.27, "rev-vdW-DF2": 2.08, "optB88-vdW": 2.34, "spread": "0.26 eV (11%)"}, "vibrations": "calculated", "log10_rate_per_molecule_per_second": {"r²SCAN+rVV10": [-17.5, -12.4, -9.0], "rev-vdW-DF2": [-15.3, -10.6, -7.5], "optB88-vdW": [-18.3, -13.1, -9.6], "spread": [3.0, 2.5, 2.1]}, "notes_on_the_results": {"doubts": ["The layer is crowded, in that its weakest molecule gains 0.7 eV less than a lone one in r²SCAN+rVV10. Any one molecule's loss can relieve that, so a fast loss may only thin the layer."]}}}, "Al₂O₃": {"form": "a layer of C₆H₅S from PhSH, held by S–Al bonds, in place of some of the face's OH (PhSH + OH* → C₆H₅S* + H₂O)", "molecules_in_the_cell": 3, "molecules_per_nm2": 2.7, "height_Å": 3.5, "bonds_to_the_face": {"S–Al": {"for_each_molecule": 1.0, "mean_Å": 2.28}}, "share_of_the_face_hidden_from_above": 0.85, "widest_opening_from_above_Å": 2.5, "widest_opening_with_one_missing_Å": 2.9, "face's_protons_left_in_the_cell": {"O–H": 5}, "energy_of_adding_the_first_eV": {"r²SCAN+rVV10": -0.19, "rev-vdW-DF2": -0.18, "optB88-vdW": -0.3, "HSE06-D3(BJ)": -0.48, "ωB97M-V": -0.27, "spread": "0.30 eV (158%)"}, "loss_by_heat": {"equation": "C₆H₅S* + H* → PhSH", "doubts": ["Some of these results are doubtful; see the notes after them."], "reaction_energy_with_the_by_product_in_the_gas_eV": {"r²SCAN+rVV10": 0.65, "rev-vdW-DF2": 0.52, "optB88-vdW": 0.67, "HSE06-D3(BJ)": 0.85, "ωB97M-V": 0.69, "spread": "0.33 eV (51%)"}, "vibrations": "calculated", "log10_rate_per_molecule_per_second": {"r²SCAN+rVV10": [9.0, 10.6, 11.4], "rev-vdW-DF2": [10.1, 11.4, 11.9], "optB88-vdW": [7.5, 9.4, 10.7], "HSE06-D3(BJ)": [7.9, 9.7, 10.7], "ωB97M-V": [8.3, 9.8, 10.5], "spread": [2.6, 2.0, 1.4]}, "notes_on_the_results": {"doubts": ["The layer is crowded, in that its weakest molecule gains 0.5 eV less than a lone one in r²SCAN+rVV10. Any one molecule's loss can relieve that, so a fast loss may only thin the layer."]}}, "loss_by_H₂": {"equation": "C₆H₅S* + H₂ → PhSH + H*", "doubts": ["Some of these results are doubtful; see the notes after them."], "reaction_energy_with_the_by_product_in_the_gas_eV": {"r²SCAN+rVV10": 1.75, "rev-vdW-DF2": 1.68, "optB88-vdW": 1.93, "HSE06-D3(BJ)": 1.9, "ωB97M-V": 1.83, "spread": "0.25 eV (14%)"}, "vibrations": "calculated", "log10_rate_per_molecule_per_second": {"r²SCAN+rVV10": [-12.3, -8.9, -6.9], "rev-vdW-DF2": [-12.5, -9.5, -7.4], "optB88-vdW": [-14.4, -10.3, -7.9], "HSE06-D3(BJ)": [-14.1, -9.8, -7.1], "ωB97M-V": [-13.8, -10.5, -8.3], "spread": [2.1, 1.6, 1.4]}, "notes_on_the_results": {"doubts": ["A stretch of its way has no located saddle, and a higher one may lie there.", "This is of H₂'s binding. One of the face's protons moved to, or well towards, another atom under the bound molecule. The binding includes that, and no barrier to it was searched for.", "The layer is crowded, in that its weakest molecule gains 0.5 eV less than a lone one in r²SCAN+rVV10. Any one molecule's loss can relieve that, so a fast loss may only thin the layer."]}}, "notes_on_the_results": {"doubts": ["At 200 °C, with the inhibitor at 100 Pa and what it gives off at 0.1 Pa, this layer's free energy is about 0.3 eV a cell above that of a layer of 2 molecules, by r²SCAN+rVV10 and a lone molecule's thermal terms. So it would fill only with more of the inhibitor, or less of that gas."]}}}, "precursor_on_a_full_layer": {"TiN(100)": {"cell": "1.78 nm², with 220 atoms in the slab and its layer, 2×2 k-points and a cutoff of 540 eV", "not_searched": ["The clean face's reaction Mo(CO)₆ → MoC₆O₆*, with new covalent bonds wasn't searched here."], "whole_molecule": {"held_by": "no bond or hydrogen bond, going by distances", "shortest_distances_Å": {"its O to an inhibitor's H": 2.6}, "height_of_its_Mo_above_the_undisturbed_layer's_highest_heavy_atom_Å": 1.2, "bader_charge_of_the_bound_molecule_e": -0.04, "binding_energy_eV": {"r²SCAN+rVV10": -0.52, "rev-vdW-DF2": -0.42, "optB88-vdW": -0.64, "spread": "0.22 eV (42%)"}, "vibrations": "estimated", "desorption": {"log10_prefactor_per_second_at_250_C": 16.4, "log10_rate_constant_per_second": {"r²SCAN+rVV10": [11.6, 12.5, "at once"], "rev-vdW-DF2": [12.7, "at once", "at once"], "optB88-vdW": [10.1, 11.3, 12.1], "spread": [2.6, null, null]}}}, "fastest_reaction_by_r²SCAN+rVV10_at_250_C": {"equation": "[C₆H₅S]* + Mo(CO)₆ → [C₆H₅S]Mo(CO)₅* + CO, where the inhibitor's group is in square brackets", "doubts": ["Some of these results are doubtful; see the notes after them."], "sort": "an attack at a lone pair of the inhibitor's S", "lengths_at_its_top_Å": {"Mo–C, parting": 2.68, "Mo–S, forming": 3.11}, "reaction_energy_with_the_by_product_in_the_gas_eV": {"r²SCAN+rVV10": 0.06, "rev-vdW-DF2": 0.25, "optB88-vdW": -0.03, "spread": "0.28 eV"}, "vibrations": "estimated", "log10_prefactor_per_second_at_250_C": 11.0, "notes_on_the_results": {"doubts": ["Its saddle wasn't followed down to the reactants and the products."]}}}, "Al₂O₃": {"note": "These take the layer as given, though r²SCAN+rVV10 doesn't show it to stay at 150 or 250 or 350 °C.", "cell": "1.11 nm², with 141 atoms in the slab and its layer, 1×1 k-points and a cutoff of 540 eV", "doubts": ["Some of these results are doubtful; see the notes after them."], "whole_molecule": {"held_by": "no bond or hydrogen bond, going by distances", "shortest_distances_Å": {"its O to the face's H": 2.49}, "height_of_its_Mo_above_the_undisturbed_layer's_highest_heavy_atom_Å": -0.5, "bader_charge_of_the_bound_molecule_e": -0.06, "binding_energy_eV": {"r²SCAN+rVV10": -0.87, "rev-vdW-DF2": -0.75, "optB88-vdW": -1.08, "HSE06-D3(BJ)": -0.96, "ωB97M-V": -0.91, "spread": "0.33 eV (38%)"}, "vibrations": "estimated", "desorption": {"log10_prefactor_per_second_at_250_C": 16.4, "log10_rate_constant_per_second": {"r²SCAN+rVV10": [7.4, 9.1, 10.3], "rev-vdW-DF2": [8.8, 10.3, 11.3], "optB88-vdW": [4.9, 7.1, 8.6], "HSE06-D3(BJ)": [6.3, 8.2, 9.5], "ωB97M-V": [6.9, 8.8]}}}, "other_reactions": [{"equation": "Mo(CO)₆ → Mo(CO)₅* + CO", "doubts": ["Some of these results are doubtful; see the notes after them."], "r²SCAN+rVV10": {"reaction_energy_with_the_by_product_in_the_gas_eV": 1.18}, "notes_on_the_results": {"doubts": ["Its saddle wasn't followed down to the reactants and the products.", "Other bonds changed too, or an inhibitor was pushed up, and the energies include that."]}}], "notes_on_the_results": {"doubts": ["D3's coefficients for Mo switch near these structures, by a step of about 0.13 eV for each such atom, so HSE06-D3(BJ)'s values are less sure."]}}}, "precursor_on_a_layer_with_one_molecule_missing": {"Al₂O₃": {"note": "These take the layer as given, though r²SCAN+rVV10 doesn't show it to stay at 150 or 250 or 350 °C.", "cell": "1.11 nm², with 131 atoms in the slab and its layer, 1×1 k-points and a cutoff of 540 eV", "whole_molecule": {"held_by": "bonding of its O to the face's Al", "shortest_distances_Å": {"its O to the face's Al": 2.27}, "height_of_its_Mo_above_the_undisturbed_layer's_highest_heavy_atom_Å": 1.3, "bader_charge_of_the_bound_molecule_e": -0.05, "binding_energy_eV": {"r²SCAN+rVV10": -0.71, "rev-vdW-DF2": -0.56, "optB88-vdW": -0.82, "HSE06-D3(BJ)": -0.73, "ωB97M-V": -0.72, "spread": "0.26 eV (37%)"}, "vibrations": "estimated", "desorption": {"log10_prefactor_per_second_at_250_C": 16.3, "log10_rate_constant_per_second": {"r²SCAN+rVV10": [9.0, 10.4, 11.3], "rev-vdW-DF2": [10.8, 11.9, 12.6], "optB88-vdW": [7.7, 9.4, 10.5], "HSE06-D3(BJ)": [8.9, 10.3, 11.2], "ωB97M-V": [8.9, 10.3, 11.3], "spread": [3.1, 2.5, 2.1]}}}, "fastest_reaction_by_r²SCAN+rVV10_at_250_C": {"equation": "[C₆H₅S]* + Mo(CO)₆ → [C₆H₅S]Mo(CO)₅* + CO, where the inhibitor's group is in square brackets", "sort": "an attack at a lone pair of the inhibitor's S", "lengths_at_its_top_Å": {"Mo–C, parting": 2.89, "Mo–S, forming": 3.22}, "reaction_energy_with_the_by_product_in_the_gas_eV": {"r²SCAN+rVV10": -0.15, "rev-vdW-DF2": 0.03, "optB88-vdW": -0.24, "HSE06-D3(BJ)": -0.24, "ωB97M-V": -0.32, "spread": "0.35 eV (233%)"}, "desorption_barrier_of_the_by_product_eV": {"r²SCAN+rVV10": 0.16, "rev-vdW-DF2": 0.15, "optB88-vdW": 0.21, "HSE06-D3(BJ)": 0.18, "ωB97M-V": 0.17, "spread": "0.06 eV (38%)"}, "vibrations": "calculated and estimated", "log10_prefactor_per_second_at_250_C": 11.8}, "other_reactions": [{"equation": "Mo(CO)₆ → Mo(CO)₅* + CO", "r²SCAN+rVV10": {"reaction_energy_with_the_by_product_in_the_gas_eV": 0.54}}], "notes_on_the_results": {"doubts": ["The precursor binds less strongly here than on the full layer. That layer's pose was tried here too, less the missing molecule, and did worse than there."]}}}, "comparison": {"about": "These are calculated steps on ideal slabs, and no forecast of whether or where a film grows, even where the methods agree. A rule that we built on such steps called 22 of 50 published cases of selective deposition rightly (44%), where always saying “no selectivity” gets 25. What follows comes from the same states as the rates above. The precursor's uptake is how often an empty site gains it for at least a second. Where the bound molecule stays that long, every collision is assumed to count, less any that a calculated saddle before that state turns back. Otherwise it's the collisions times the chance of its likeliest reaction that leaves its central atom there. It has a range where a product can fall back or carry that atom off, or where the whole molecule, if it ignored its neighbours, would fill most sites but leaves within a second, as the further step that uses that state up takes a second or no time. Where r²SCAN+rVV10 has a by-product leave within that second, its calculated exit is the further step, and gives no range. By our own criterion the inhibitor stays where a lone molecule takes the layer's form within 100 s at 100 Pa, and then can't return to the gas within a second. A form that loses an H to a metal, or an acidic one to a bare metallic nitride's N or a metal's adsorbed O (whose hop to the metal is assumed), stays instead unless it's over 0.2 eV uphill in free energy, with that H adsorbed or gone as H₂ at 0.1 Pa, and always where we lack the H's energy. The layer is then taken to be complete, unless heat removes one of its molecules, or takes one over the top of a scission on a metal (other than a β hydrogen's), within a second, which may only thin it, and the precursor then has no rate. Nor has it where a form that wouldn't last crosses such a top, or loses one of two fragments other than H, sooner than it returns to the gas. Otherwise, where no form stays the surface is taken to be clean, though a few molecules may still break there, and where only another form does, whose layer wasn't calculated, the precursor has no rate. A layer is full by our own cut-off on what a further molecule gains, and a missing molecule's site is as it was before the inhibitor came. Further bonds, cross-links and reactions of a molecule's leftover ligands are left out, and only a few sorts of loss were searched. A form that has given off a by-product is assumed not to return, though on a hydroxylated oxide it might, by taking a neighbouring OH's proton.", "the_inhibitor's_fate": {"TiN(100)": {"note": "These leave out its decomposition, which has no calculated rate.", "r²SCAN+rVV10": ["stays unless it decomposes", "stays unless it decomposes", "stays unless it decomposes"], "rev-vdW-DF2": ["stays unless it decomposes", "stays unless it decomposes", "stays unless it decomposes"], "optB88-vdW": ["stays unless it decomposes", "stays unless it decomposes", "stays unless it decomposes"]}, "Al₂O₃": {"r²SCAN+rVV10": ["thins or decomposes", "thins or decomposes", "thins or decomposes"], "rev-vdW-DF2": ["thins or decomposes", "thins or decomposes", "thins or decomposes"], "optB88-vdW": ["thins or decomposes", "thins or decomposes", "thins or decomposes"], "HSE06-D3(BJ)": ["thins or decomposes", "thins or decomposes", "thins or decomposes"], "ωB97M-V": ["thins or decomposes", "thins or decomposes", "thins or decomposes"]}}, "at_250_C": {"the inhibitor": "By r²SCAN+rVV10, on TiN(100) the inhibitor stays unless it decomposes, and on Al₂O₃ it thins or decomposes. On TiN(100) one more molecule would still lower the free energy, by about 0.2 eV, so a real layer may be denser, and may block better. On TiN(100) no rate is given for the layer's loss by heat. On Al₂O₃ heat removes a better-held molecule of the layer in about 10^-11 s (C₆H₅S* + H* → PhSH, +0.6 eV). What that leaves can differ from the calculated gap."}}, "run_times": {"about": "Measured hours of all the calculations that this pair draws on, most of which other records share. A card is a GPU.", "programs": ["dft", "dft", "PET-MAD-S 1.6.0", "dft-python", "simple-dftd3 1.7"], "r²SCAN+rVV10": {"core_hours": 2236.38}, "rev-vdW-DF2": {"core_hours": 205.34}, "optB88-vdW": {"core_hours": 273.49}, "HSE06-D3(BJ)": {"core_hours": 30.52, "card_hours": 0.1}, "ωB97M-V": {"core_hours": 132.16, "card_hours": 0.18}, "searches, and other runs": {"core_hours": 703.68, "card_hours": 0.32}}}